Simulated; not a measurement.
{"formula": "ScHfRhGa", "space_group": "P4mm", "property": "optical response and colour of a metal", "method": {"name": "r²SCAN", "program": "dft", "known_error": "In our tests on 21 metals, its reflectance near 633 nm missed the measured one by 4 percentage points in the median, but by 19 to 28 in copper, TiN and AuAl₂, and in an earlier test by 38 in VN."}, "notes": ["The spectrum is that of independent particles, without local fields or spin–orbit coupling. The free electrons' damping isn't calculated, but taken as 0.1 eV. The transitions between bands are smeared by 0.1 eV, and their lifetimes, which would smooth peaks and dips, are left out.", "A reflectance is a flat surface's at normal incidence, and the colour is that of its mirror reflection in daylight. They and ε are means over polarisations. The film is free-standing and has that mean ε, and the sunlight is AM1.5G. The sphere is far smaller than the wavelength, and a value for a range is a mean over photon energy. The dip is the lowest clear local minimum from 390 to 750 nm, and its place is only rough.", "The lowest plasmon is taken as the first energy at which ε₁ rises through zero with an ε₂ under 2, or under 5 if that zero is sharp. The strongest peak of energy loss can lie far higher. Over 8 eV ε₁ often grazes zero, so the plasmon can be many eV wide, and another zero could have counted. Its energy hasn't been tested against measurement."], "values": {"unscreened_plasma_energy_of_free_electrons_eV": 4.26, "least_unscreened_plasma_energy_over_polarisations_eV": 4.17, "polarisation_of_plasmon_and_onset": "none, as they are those of the mean ε", "lowest_plasmon_eV": 14.86, "interband_onset_eV": null, "reflectance_percent": {"450 nm": 48, "550 nm": 50, "633 nm": 52, "650 nm": 53}, "permittivity_at_633_nm": {"ε1": 0.64, "ε2": 19}, "dip_in_reflectance": {"wavelength_nm": 390, "reflectance_percent": 44}, "interband_ε2": {"0.5 eV": 34, "0.75 eV": 31, "1 eV": 28, "1.25 eV": 30, "1.5 eV": 29, "2 eV": 18, "3 eV": 13, "5 eV": 12}, "colour_CIELAB": {"L*": 76, "a*": 1, "b*": 3, "C*": 3}, "sunlight_absorbed_by_an_opaque_piece_percent": 44, "daylight_through_a_10_nm_film_percent": 25, "width_of_hyperbolic_range_eV": 0.0, "absorption_of_a_small_sphere_in_water_um2_per_um3": {"400 to 700 nm": 15, "700 to 1350 nm": 5.1}, "mean_interband_ε2_from_800_to_2500_nm": 30}, "structure": {"cell": {"a": 3.32, "c": 6.449}, "sites": [["Sc", "1a", 0, 0, 0], ["Hf", "1a", 0, 0, 0.4828], ["Rh", "1b", 0.5, 0.5, 0.2567], ["Ga", "1b", 0.5, 0.5, 0.741]], "relaxed_in": "r²SCAN", "starting_structure": "a calculated one from the Alexandria database"}, "ground_state": {"method": "r²SCAN", "program": "dft", "energy_above_hull_meV_per_atom": 88, "magnetic_order": "none"}, "notes_on_the_results": {"notes": ["The free electrons' plasma energy is 4.26 eV (4.3 across c and 4.2 along c). The mean ε₁ first rises through zero at 0.92 eV, but with an ε₂ of 30 that is too damped to count as a plasmon. The lowest zero that is sharp, or has little loss, is the plasmon at 14.86 eV.", "The mean ε₂ of the transitions between bands is already over 1 at 0.3 eV, the lowest energy that is looked at, so no onset is given. A clear window, in which it stays under 1 just above the plasmon, is looked for only where the plasmon lies under 5 eV.", "At 633 nm, by axis, ε is −0.94 + 20i across c and 3.8 + 17i along c. Depending on the polarisation, it reflects 54% across c and 47% along c, a contrast of 7 points.", "The absorption of a small sphere of it in water has no strong, clear peak between 0.5 and 5 eV, but rises to 44 μm² per μm³ by 5 eV. The sphere's plasmon needs ε₁ near −3.5 and a small ε₂.", "From 4.09 eV to 4.71 eV, ε₁ is negative for one polarisation and positive for another, and that is the widest of several such stretches. But to count as hyperbolic it has to be larger in size than ε₂ in both, and no such range is 0.05 eV wide. Within that stretch it comes nearest at 4.34 eV, where ε is −1.3 + 13i across c and 1.4 + 14i along c."]}, "run_times": {"this_property": ["r²SCAN single point with independent-particle optics (4 atoms, 810 k-points, 405-point k-mesh for the optics, 72 bands, k·p interpolation between the k-points): 35 s on 4 vCPUs (AMD EPYC)."]}}